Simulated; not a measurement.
{"formula": "Mg(ClO2)2·6H2O", "space_group": "P4_2/nmc", "property": "lattice thermal conductivity", "of": {"temperature_K": 300}, "method": {"name": "harmonic phonons by finite displacements in r²SCAN+rVV10", "program": "Our DFT code for the forces and phonopy 4.13 for the interpolation, with our own scripts for the force constants and sums", "known_error": "In our tests of r²SCAN, 11 of 136 crystals with a measured structure had an imaginary mode, and in 7 crystals whose lowest mode was at 20i to 73i cm⁻¹, VASP's lay within 9 cm⁻¹ of it."}, "notes": ["The low modes, which move whole molecules or free atoms against one another, weren't tested against measurement.", "The remaining notes are on the crystal's structure and ground state.", "In a crystal of molecules, the gap in r²SCAN+rVV10 was typically 35 to 45% narrower than by G₀W₀ in our tests."], "caution": "Some of these results are doubtful; see the notes after them.", "structure": {"origin_choice": 2, "cell": {"a": 7.392, "c": 9.668}, "sites": [["Mg", "2a", 0.75, 0.25, 0.75], ["H", "8g", 0.25, 0.6408, 0.5163], ["H", "16h", 0.0563, 0.0559, 0.1934], ["Cl", "4d", 0.25, 0.25, -0.0007], ["O", "4c", 0.75, 0.25, 0.5398], ["O", "8f", 0.0542, 0.9458, 0.25], ["O", "8g", 0.25, 0.0774, 0.5956]], "relaxed_in": "r²SCAN+rVV10", "starting_structure": "a calculated one from the Materials Project"}, "values": {"conductivity_W_per_m_K": null}, "ground_state": {"method": "r²SCAN+rVV10", "program": "our DFT code", "energy_above_hull_meV_per_atom": 91, "magnetic_order": "none"}, "notes_on_the_results": {"notes": ["No conductivity was calculated, since the Boltzmann equation needs every phonon to be real.", "There are imaginary modes at 6 of the 6 wavevectors that were calculated. The lowest calculated mode is 67i cm⁻¹ at M. It has 90% of its kinetic energy on O. O moves furthest. So the crystal would distort at 0 K, unless zero-point motion prevents it. Heat can make such a structure stable, which harmonic phonons can't show."]}, "run_times": {"this_property": ["Our DFT code, r²SCAN+rVV10 single point, 98 runs: from 11 s (50 atoms, 32 k-points) to 56 s (100 atoms, 16 k-points) on 16 vCPUs (Intel Xeon), summing to 52 min.", "Our DFT code, r²SCAN DFPT permittivity and Born charges with their ground state (50 atoms, 3×3×3 k-mesh, further k-points of its own for the field's response): 30 s on 16 vCPUs (Intel Xeon).", "phonopy, phonon spectrum and thermal properties from given force constants (50 atoms): 8 s on 4 vCPUs (AMD EPYC).", "phonopy, phonon density of states from given force constants (50 atoms): 3 s on 4 vCPUs (AMD EPYC).", "Together these used 14 vCPU-hours."]}}